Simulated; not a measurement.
{"material": "amorphous Si₆₀Ba₂₉Zr₁₁ oxynitride with 19% N", "family": "silicate glasses and oxynitrides", "design": {"base": "Si", "second": "Ba", "second_percent": 29, "third": "Zr", "third_percent": 11, "fourth": null, "fourth_percent": 0, "nitrogen": 19}, "nominal_atomic_percent": {"Ba": 11.32, "N": 11.58, "O": 49.38, "Si": 23.42, "Zr": 4.29}, "method": "One cell of this glass, which learned potentials quenched from the melt and DFT then relaxed. One cell's values scatter about the glass's. Springs kept the hot anions from pairing. So fast a quench leaves more disorder than a real glass has, and the composition may really crystallise or unmix. VASP then calculated the cells in r²SCAN+rVV10 at one k-point, without spin. A cell counts as relaxed if no force is over 0.15 eV/Å. A learned potential proposes how the ions follow a strain or a field, and directions in which it slides are pinned. That can leave one cell's modulus a fifth too high. The moduli are Voigt's averages, an upper bound. Neighbours are counted within 1.32 times the cation's usual distance to its three nearest anions, and their means are over the cations. The mean bond length averages each kind of bond's median. The formation energy is from the elements' crystals and molecules, whose runs had their own cutoff and k-meshes, with no correction. The electrons' responses are plain r²SCAN's. The spectrum is of independent electrons on a finer mesh, with the empty bands raised by HSE06's shift. Tauc's line is fitted where α is 30,000 to 200,000 per cm, and no gap is given where it ends well below the cells' lowest transitions. The index is at 633 nm, from ε∞ in a finite field, with that spectrum's dispersion.", "check_against_measurements": {"summary": "Against measurements on dense films and bulk glasses of oxides and oxynitrides, this method's mean error, and its root-mean-square error in a change, were: density 1% low and 5% (45 cases); Young's modulus 18% low and 21% (29 cases); index 1% high and 3% (34 cases); dielectric constant κ 3% low and 37% (76 cases); Tauc gap 13% low and 23% (31 cases, and 1 with no value). Over amorphous materials of all sorts, they were 1% high and 2% for 50 bond lengths, and 1% high and 13% for 53 coordination numbers. No formation energy or thermal conductivity was compared.", "properties": {"density": {"bar": "met", "least_change_taken_as_resolved": "12%"}, "Young's modulus": {"bar": "missed, with an error in a change of 21% (23% among films), against a bar of 11% and 64% for predicting no change", "least_change_taken_as_resolved": "26%"}, "refractive index": {"bar": "missed, with an error in a change of 4.1% among films, against a bar of 3.5% and 19% for predicting no change", "least_change_taken_as_resolved": "7%"}, "dielectric constant κ": {"bar": "missed, with an error in a change of 37% (45% among films), against a bar of 15% and 90% for predicting no change", "least_change_taken_as_resolved": "57%"}, "Tauc gap": {"bar": "missed, with an error in a change of 23%, against a bar of 9% and 39% for predicting no change", "least_change_taken_as_resolved": "26%"}, "mean bond length": {"bar": "missed, with an error in a change of 2.7% among films, against a bar of 2% and 22% for predicting no change", "least_change_taken_as_resolved": "4%"}, "mean coordination number": {"bar": "missed, with an error in a change of 13% (15% among films), against a bar of 10% and 69% for predicting no change", "least_change_taken_as_resolved": "17%"}}}, "atoms_in_the_cell": {"Ba": 11, "N": 12, "O": 51, "Si": 24, "Zr": 5}, "density_g_per_cm3": 3.913, "youngs_modulus_gpa": 82.454, "mean_coordination": 5.325, "mean_bond_length_angstrom": 2.221, "formation_energy_ev_per_atom": -2.818, "static_dielectric_constant": 9.73, "refractive_index": 1.766, "tauc_gap_ev": 4.705, "bulk_modulus_gpa": 62.796, "shear_modulus_gpa": 32.179, "electronic_dielectric_constant": 3.047, "hse06_gap_between_levels_at_gamma_ev": 4.098, "failures": [], "structure_from_the_learned_potential": {"cubic_cell_side_angstrom": 11.564, "positions_angstrom": {"Ba": [[6.692, 10.474, 8.273], [7.725, 2.564, 4.257], [11.459, 9.142, 3.195], [7.774, 7.53, 5.158], [5.08, 10.793, 3.78], [5.0, 7.101, 10.134], [1.33, 6.843, 8.894], [8.27, 0.192, 0.74], [10.532, 1.141, 7.843], [0.172, 1.936, 2.974], [4.402, 4.665, 6.22]], "N": [[4.669, 4.226, 2.924], [8.688, 8.595, 7.526], [1.981, 11.334, 7.645], [10.592, 6.718, 4.466], [9.718, 3.535, 6.903], [2.891, 2.449, 7.202], [9.489, 4.864, 0.193], [6.479, 9.711, 1.458], [3.598, 0.423, 9.398], [8.534, 7.638, 0.749], [5.529, 0.196, 11.528], [2.698, 3.221, 4.518]], "O": [[3.903, 2.432, 11.11], [5.873, 9.354, 5.877], [4.003, 9.452, 8.274], [4.201, 7.296, 4.576], [1.061, 9.642, 0.776], [2.598, 8.61, 2.662], [7.329, 3.91, 1.696], [3.237, 2.025, 2.159], [1.262, 1.844, 9.296], [1.82, 9.592, 9.739], [2.071, 0.651, 5.125], [7.745, 3.732, 8.76], [6.856, 7.364, 2.792], [10.136, 5.006, 9.096], [3.854, 9.531, 0.521], [4.956, 6.048, 1.113], [2.687, 6.102, 2.621], [10.317, 3.951, 4.401], [1.607, 7.201, 4.725], [11.316, 0.352, 10.919], [5.881, 9.298, 10.396], [8.235, 1.071, 8.967], [6.81, 5.034, 4.576], [11.002, 6.955, 1.32], [0.516, 5.102, 10.847], [9.118, 5.653, 2.63], [0.414, 2.503, 5.836], [0.154, 4.831, 2.559], [10.664, 7.921, 10.367], [5.845, 2.029, 9.507], [2.769, 4.34, 0.893], [3.514, 6.711, 7.525], [7.956, 2.625, 11.103], [9.469, 2.467, 1.707], [5.142, 1.836, 4.098], [10.127, 11.409, 3.11], [8.636, 9.264, 2.974], [0.076, 7.628, 6.822], [0.4, 10.258, 5.662], [8.339, 5.919, 7.501], [2.239, 7.361, 0.273], [10.945, 10.246, 8.544], [1.352, 2.212, 0.403], [10.795, 2.853, 10.474], [9.22, 9.843, 10.828], [9.325, 10.112, 5.312], [0.455, 5.13, 6.169], [8.038, 7.37, 9.81], [6.229, 7.385, 7.841], [7.576, 0.05, 3.856], [3.014, 9.738, 5.628]], "Si": [[8.599, 3.463, 0.807], [10.607, 4.477, 10.533], [5.452, 10.095, 0.177], [2.867, 7.352, 3.718], [8.878, 10.699, 3.862], [1.868, 10.828, 6.015], [7.452, 2.329, 9.559], [2.89, 2.671, 0.733], [2.528, 1.288, 8.317], [2.136, 2.236, 5.716], [7.534, 8.541, 1.905], [9.08, 8.226, 10.757], [0.441, 1.775, 10.685], [7.823, 7.349, 8.176], [10.487, 5.35, 3.527], [4.767, 1.165, 10.447], [2.887, 10.465, 8.849], [9.499, 6.307, 1.16], [2.467, 8.851, 0.965], [3.857, 5.18, 1.865], [8.975, 4.516, 8.008], [11.008, 3.837, 5.922], [0.286, 6.656, 5.542], [3.971, 2.778, 3.526]], "Zr": [[1.068, 5.854, 1.063], [10.418, 9.291, 6.89], [11.439, 9.895, 10.468], [6.457, 5.377, 2.713], [4.318, 8.367, 6.543]]}}, "structure_relaxed_by_dft": {"cubic_cell_side_angstrom": 11.543, "positions_angstrom": {"Ba": [[6.678, 10.464, 8.263], [7.722, 2.564, 4.231], [11.436, 9.137, 3.18], [7.775, 7.541, 5.153], [5.052, 10.77, 3.763], [4.984, 7.084, 10.127], [1.335, 6.777, 8.867], [8.271, 0.19, 0.753], [10.531, 1.127, 7.853], [0.184, 1.942, 2.967], [4.398, 4.666, 6.14]], "N": [[4.661, 4.218, 2.934], [8.675, 8.59, 7.54], [1.996, 11.297, 7.626], [10.562, 6.707, 4.471], [9.691, 3.509, 6.897], [2.892, 2.441, 7.179], [9.465, 4.859, 0.187], [6.468, 9.715, 1.464], [3.606, 0.412, 9.38], [8.499, 7.627, 0.745], [5.538, 0.214, 11.507], [2.664, 3.21, 4.484]], "O": [[3.893, 2.44, 11.072], [5.876, 9.347, 5.854], [4.011, 9.421, 8.266], [4.2, 7.263, 4.573], [1.065, 9.648, 0.792], [2.604, 8.603, 2.661], [7.306, 3.904, 1.693], [3.251, 2.008, 2.144], [1.27, 1.832, 9.284], [1.83, 9.555, 9.731], [2.079, 0.636, 5.108], [7.732, 3.749, 8.76], [6.823, 7.373, 2.801], [10.14, 5.014, 9.064], [3.85, 9.545, 0.521], [4.945, 6.047, 1.115], [2.679, 6.091, 2.625], [10.291, 3.942, 4.396], [1.597, 7.197, 4.715], [11.275, 0.342, 10.894], [5.881, 9.286, 10.381], [8.221, 1.082, 8.922], [6.795, 5.028, 4.577], [10.979, 6.958, 1.332], [0.525, 5.086, 10.836], [9.082, 5.647, 2.627], [0.407, 2.479, 5.83], [0.139, 4.82, 2.549], [10.63, 7.894, 10.35], [5.834, 2.047, 9.482], [2.765, 4.332, 0.898], [3.5, 6.683, 7.503], [7.943, 2.615, 11.084], [9.455, 2.467, 1.715], [5.131, 1.835, 4.116], [10.111, 11.4, 3.116], [8.626, 9.253, 2.971], [0.08, 7.602, 6.828], [0.402, 10.223, 5.643], [8.315, 5.911, 7.473], [2.244, 7.362, 0.271], [10.947, 10.219, 8.529], [1.348, 2.2, 0.404], [10.769, 2.846, 10.437], [9.191, 9.83, 10.799], [9.298, 10.102, 5.317], [0.458, 5.107, 6.162], [7.996, 7.334, 9.795], [6.203, 7.381, 7.804], [7.549, 0.05, 3.851], [3.016, 9.695, 5.616]], "Si": [[8.583, 3.461, 0.808], [10.59, 4.474, 10.509], [5.451, 10.093, 0.177], [2.863, 7.343, 3.717], [8.858, 10.685, 3.865], [1.873, 10.792, 5.998], [7.441, 2.337, 9.539], [2.888, 2.668, 0.726], [2.535, 1.279, 8.297], [2.13, 2.225, 5.698], [7.515, 8.536, 1.903], [9.04, 8.21, 10.729], [0.432, 1.764, 10.666], [7.798, 7.335, 8.16], [10.454, 5.343, 3.522], [4.765, 1.173, 10.422], [2.893, 10.435, 8.84], [9.474, 6.304, 1.156], [2.473, 8.849, 0.964], [3.852, 5.171, 1.872], [8.964, 4.515, 7.992], [10.983, 3.816, 5.916], [0.285, 6.637, 5.539], [3.96, 2.766, 3.517]], "Zr": [[1.066, 5.855, 1.068], [10.411, 9.265, 6.881], [11.424, 9.859, 10.455], [6.456, 5.387, 2.714], [4.337, 8.336, 6.544]]}}, "run_times": ["melt and quench on the learned potential PET-MAD-S 1.6 (with VASP's single points, to correct its pressure), 6 runs (95 to 103 atoms): 4,724 to 6,907 s each on 4 vCPUs (AMD EPYC, Intel Xeon).", "r²SCAN+rVV10 relaxation in VASP, 6 runs (95 to 103 atoms): 410 to 2,878 s each on 16 vCPUs (AMD EPYC, Intel Xeon).", "r²SCAN response to a field in VASP, 4 runs (102 to 103 atoms): 1,005 to 2,464 s each on 16 vCPUs (AMD EPYC, Intel Xeon).", "r²SCAN+rVV10 force constants in VASP, 4 runs (102 to 103 atoms): 702 to 924 s each on 16 vCPUs (AMD EPYC, Intel Xeon).", "r²SCAN+rVV10 elastic constants in VASP, 6 runs (95 to 103 atoms): 782 to 2,237 s each on 16 vCPUs (AMD EPYC, Intel Xeon).", "HSE06 levels in VASP, 4 runs (102 to 103 atoms): 193 to 330 s each on 16 vCPUs (AMD EPYC, Intel Xeon).", "r²SCAN optical spectrum in VASP, 4 runs (102 to 103 atoms): 527 to 1,140 s each on 16 vCPUs (AMD EPYC, Intel Xeon).", "r²SCAN response to a field in VASP (again, by damped steps, as the Born charges had missed their sum rule) (103 atoms): 3,189 s on 16 vCPUs (AMD EPYC)."]}